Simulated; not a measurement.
{"fragment": "Al(N(CH3)2)(iPr-amd)", "formula": "AlC10H23N3", "abbreviations": {"iPr-amd": "N,N'-diisopropylacetamidinate, C8H17N2"}, "face": "θ-CuAl₂(001)", "about": "Part of a network of reactions for the thermal atomic layer deposition of CuAl2 on itself. The slab was cut from the crystal at rev-vdW-DF2's lattice (a = 6.044, c = 4.870 Å), and is 7.1 Å thick, with its lowest 55% of atoms held and Al outermost. In rev-vdW-DF2 it had the lowest surface energy of 29 endings of 9 low-index faces that aren't polar, each in its smallest cell, at chemical potentials midway between those of the film's equilibria with its two neighbouring solids. In rev-vdW-DF2's tests of this slab with Cl, CO and an adatom, a finer k-mesh than the energies' moved an energy of adsorption by up to 0.07 eV (5.8%), a wider cell (where the site was the same) by 0.02 eV (1.8%), and more held layers by 0.10 eV (8.0%), where the percentages are of those energies' mean size. The film is taken to be this form of the crystal, though it may grow in another, or be amorphous.", "method": "Plane-wave PAW DFT. rev-vdW-DF2 made the structures and vibrations, from starts that learned potentials proposed, and r²SCAN+rVV10, optB88-vdW and RPBE are single points on those structures. optB88-vdW is close kin to rev-vdW-DF2, so their agreement shows little, and RPBE has no dispersion, so it binds large fragments too weakly. A star marks what is adsorbed. Each fragment is alone in its cell on a clean face, where a film that grows is crowded and rough. Energies are electronic, with no zero-point energy unless they say so. The slab is Al80Cu30, with its lowest 60 atoms held, in a cell of 1.83 nm² by 27.5 Å, with a dipole correction. Its k-mesh is 2×2 shifted for structures and 3×3 for energies, which are extrapolated from a Gaussian smearing of 0.2 eV. Each energy had a search for lower electronic states. rev-vdW-DF2's also tested for a magnet, and the other methods have spin only where it found one. Free molecules and solids were relaxed in rev-vdW-DF2 too, in cells and meshes of their own, and each method has one cutoff for them and the slab. Atoms count as bonded within 1.22 times the sum of their covalent radii plus 0.1 Å, and hollows of different stacking aren't told apart. Wavenumbers are with the slab held still, so by the reduced mass the stretch of a bond to one of its atoms is too low, by up to about half where that atom is much the lighter.", "search": "The learned potential PET-MAD relaxed 112 starts, which were made by docking it at random sites. It then tried 96 changes to the lowest. Another learned potential relaxed 144 more starts. DFT relaxed 4 of the proposed structures.", "known_errors": ["Against 9 binding energies of H, O and small molecules on Ru, Rh and Ir, derived from measurements, the mean absolute error was 0.33 eV (29% of the mean size) in rev-vdW-DF2, 0.49 (43%) in r²SCAN+rVV10, 0.33 (29%) in optB88-vdW and 0.29 (25%) in RPBE. In rev-vdW-DF2, all of them were too strong. RPBE's error is mostly that of NH₃ and two alkanes, which it binds too weakly or not at all. In rev-vdW-DF2, 7 differences between them of over 0.2 eV (0.61 on average) were 25% off, and 100% had the right sign. So rev-vdW-DF2 missed our pass mark (0.2 eV and 25%, with differences under 50% off and 85% right in sign). Trends between faces are barely tested. No measured case had a halogen, a precursor or a large ligand, or was on Mo or a compound.", "In all 26 whole reactions that were checked against tabulated enthalpies (of metal halides, carbonyls and RuO₄), all four methods put the way from the gaseous precursor to the film too far uphill, by a mean 1.6 to 1.9 eV a molecule (47% to 57% of the mean size). Their spread doesn't show this error, and how it's shared among the steps is unknown.", "A random 75 early fragments were searched again, about three times as hard and from another seed. In rev-vdW-DF2 that found a state over 0.1 eV lower (3% of a mean formation energy) in 6 of them, by at most 0.8 eV. The larger ones among them had had about 50 to 65 starts on PET-MAD, where later ones have 112."], "first_starts_that_became_something_else_on_PET-MAD": {"Al(iPr-amd)* + N(CH3)2*": 1, "Al(CH3CH(CH3)NCCH3)(CH3CH(CH3)N)(N(CH3)2)*": 1}, "formation_energy_eV": {"reaction": "Al(solid) + 10 CH4(g) + 3 NH3(g) → Al(N(CH3)2)(iPr-amd)* + 13 H2(g)", "rev-vdW-DF2": 5.57, "r²SCAN+rVV10": 6.63, "optB88-vdW": 5.11, "RPBE": 9.42, "range": "4.31 eV, 64% of their mean size (1.52 eV without RPBE)", "signs": "agree"}, "in_rev-vdW-DF2": {"bonded": "Al to 3 Al; N to 1 Al", "bonds_to_the_slab_Å": {"Al1–Al(s)": [2.64, 2.75, 3.13], "N33–Al(s)": [2.03]}, "own_bonds_Å": {"Al1–C6": 2.38, "C2–C6": 1.5, "Al1–N7": 1.96, "C6–N7": 1.34, "N7–C8": 1.46, "C8–C10": 1.53, "C8–C14": 1.53, "Al1–N18": 1.95, "C6–N18": 1.34, "N18–C19": 1.46, "C19–C21": 1.53, "C19–C25": 1.53, "Al1–N33": 1.96, "C29–N33": 1.48, "N33–C34": 1.48}, "bader_charge_e": -0.18, "bader_charges_e": {"Al1": 1.66, "C2": 0.02, "C6": 0.96, "N7": -1.33, "C8": 0.39, "C10": 0.02, "C14": 0.01, "N18": -1.36, "C19": 0.38, "C21": 0.01, "C25": 0.03, "C29": 0.28, "N33": -1.49, "C34": 0.28}, "work_function_eV": {"clean": 4.06, "with_it": 3.14}, "largest_move_of_a_slab_atom_Å": 0.35, "poses_and_their_eV_above_it_on_the_structures_mesh": [["Al to 3 Al; N to 1 Al", 0.0], ["Al to 3 Al; N to 1 Al", 0.03], ["Al to 3 Al and 1 Cu; C to 1 Al; N to 1 Al (×3)", 0.34], ["Al to 3 Al; N to 1 Al (×2)", 0.46]], "structure_Å": "Al1 0.00 0.00 2.24; C2 1.13 1.86 5.44; H3 1.32 2.90 5.11; H4 2.05 1.47 5.87; H5 0.35 1.89 6.21; C6 0.68 1.04 4.27; N7 -0.59 0.99 3.83; C8 -1.64 1.89 4.30; H9 -1.52 2.04 5.39; C10 -3.01 1.25 4.07; H11 -3.16 1.06 2.99; H12 -3.10 0.29 4.60; H13 -3.81 1.92 4.41; C14 -1.54 3.25 3.61; H15 -1.67 3.13 2.52; H16 -2.33 3.94 3.97; H17 -0.57 3.73 3.78; N18 1.47 0.28 3.49; C19 2.91 0.07 3.58; H20 3.15 -0.50 2.66; C21 3.73 1.37 3.50; H22 4.79 1.13 3.32; H23 3.38 1.99 2.67; H24 3.68 1.96 4.43; C25 3.32 -0.81 4.76; H26 4.39 -1.06 4.69; H27 2.75 -1.75 4.77; H28 3.16 -0.31 5.73; C29 -1.86 -2.06 2.95; H30 -2.19 -3.11 2.87; H31 -1.79 -1.80 4.02; H32 -2.62 -1.42 2.48; N33 -0.55 -1.88 2.28; C34 0.45 -2.73 2.96; H35 0.51 -2.47 4.03; H36 0.16 -3.80 2.89; H37 1.44 -2.61 2.50; Al(s) -1.25 0.86 0.08; Al(s) 1.52 -0.07 -0.05; Al(s) -0.69 -2.36 0.31"}, "run_times": ["a search for a fragment's poses with the learned potential PET-MAD (147 atoms): 1,749 s on 16 vCPUs (AMD EPYC).", "relaxations with a learned potential, and not DFT (147 atoms): 33 s on one shared H100.", "rev-vdW-DF2 relaxation of a slab, 5 runs (110 to 147 atoms): 31 to 847 s each on 16 vCPUs (AMD EPYC, Intel Xeon).", "rev-vdW-DF2 single point on a slab, with a search for lower electronic states, 3 runs (110 to 147 atoms): 26 to 293 s each on 16 vCPUs (AMD EPYC).", "r²SCAN+rVV10 single point on a slab, with a search for lower electronic states, 2 runs (110 to 147 atoms): 165 to 733 s each on 16 vCPUs (AMD EPYC, Intel Xeon).", "optB88-vdW single point on a slab, with a search for lower electronic states, 2 runs (110 to 147 atoms): 61 to 209 s each on 16 vCPUs (AMD EPYC, Intel Xeon).", "RPBE single point on a slab, with a search for lower electronic states, 2 runs (110 to 147 atoms): 47 to 112 s each on 16 vCPUs (AMD EPYC, Intel Xeon).", "rev-vdW-DF2 force constants of an adsorbate by finite differences in the DFT code, 7 runs (147 atoms): 768 to 1,967 s each on 16 vCPUs (AMD EPYC, Intel Xeon)."]}